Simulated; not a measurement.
{"formula": "In4Se", "space_group": "I4/m", "property": "optical response and colour of a metal", "method": {"name": "r²SCAN+rVV10", "program": "dft", "known_error": "In our tests on 21 metals, its reflectance near 633 nm missed the measured one by 4 percentage points in the median, but by 19 to 28 in copper, TiN and AuAl₂, and in an earlier test by 38 in VN."}, "notes": ["The spectrum is that of independent particles, without local fields or spin–orbit coupling. The free electrons' damping isn't calculated, but taken as 0.1 eV. The transitions between bands are smeared by 0.1 eV, and their lifetimes, which would smooth peaks and dips, are left out.", "A reflectance is a flat surface's at normal incidence, and the colour is that of its mirror reflection in daylight. They and ε are means over polarisations. The film is free-standing and has that mean ε, and the sunlight is AM1.5G. The sphere is far smaller than the wavelength, and a value for a range is a mean over photon energy. The dip is the lowest clear local minimum from 390 to 750 nm, and its place is only rough.", "The lowest plasmon is taken as the first energy at which ε₁ rises through zero with an ε₂ under 2, or under 5 if that zero is sharp. The strongest peak of energy loss can lie far higher. Over 8 eV ε₁ often grazes zero, so the plasmon can be many eV wide, and another zero could have counted. Its energy hasn't been tested against measurement."], "structure": {"cell": {"a": 8.208, "c": 3.774}, "sites": [["In", "8h", 0.2182, 0.4114, 0], ["Se", "2a", 0, 0, 0]], "relaxed_in": "r²SCAN+rVV10", "starting_structure": "a calculated one from the Alexandria database"}, "values": {"unscreened_plasma_energy_of_free_electrons_eV": 6.3, "least_unscreened_plasma_energy_over_polarisations_eV": 5.88, "polarisation_of_plasmon_and_onset": "along c", "lowest_plasmon_eV": 12.17, "interband_onset_eV": null, "reflectance_percent": {"450 nm": 72, "550 nm": 71, "633 nm": 68, "650 nm": 68}, "permittivity_at_633_nm": {"ε1": -12, "ε2": 32}, "dip_in_reflectance": {"wavelength_nm": 680, "reflectance_percent": 68}, "interband_ε2": {"0.5 eV": 65, "0.75 eV": 58, "1 eV": 48, "1.25 eV": 35, "1.5 eV": 34, "2 eV": 31, "3 eV": 14, "5 eV": 3.4}, "plasmonic_quality_−ε1/ε2_at_633_nm": 0.37, "colour_CIELAB": {"L*": 87, "a*": -1, "b*": -1, "C*": 2}, "sunlight_absorbed_by_an_opaque_piece_percent": 28, "daylight_through_a_10_nm_film_percent": 13, "width_of_hyperbolic_range_eV": 0.0, "absorption_of_a_small_sphere_in_water_um2_per_um3": {"400 to 700 nm": 9.8, "700 to 1350 nm": 3.4}, "mean_interband_ε2_from_800_to_2500_nm": 47}, "ground_state": {"method": "r²SCAN+rVV10", "program": "dft", "energy_above_hull_meV_per_atom": 115, "magnetic_order": "none"}, "notes_on_the_results": {"notes": ["The free electrons' plasma energy is 6.30 eV (5.9 across c and 7.1 along c). The plasmon is given for light polarised along c, where the crystal conducts best. With the transitions between bands, the lowest plasmon lies at 12.17 eV, where that polarisation's ε₁ rises through zero and ε₂, with the free electrons' part, is 0.31.", "For light polarised along c, the ε₂ of the transitions between bands is already over 1 at 0.3 eV, the lowest energy that is looked at, so no onset is given. A clear window, in which it stays under 1 just above the plasmon, is looked for only where the plasmon lies under 5 eV.", "At 633 nm, depending on the polarisation, it reflects 69% across c and 67% along c, a contrast of 2 points.", "The absorption of a small sphere of it in water has no strong, clear peak between 0.5 and 5 eV, but rises to 98 μm² per μm³ by 5 eV. The sphere's plasmon needs ε₁ near −3.5 and a small ε₂."]}, "run_times": {"this_property": ["r²SCAN+rVV10 single point with independent-particle optics (5 atoms, 648 k-points, 36 empty bands): 17 min on 4 vCPUs (AMD EPYC)."]}}